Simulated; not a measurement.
{"formula": "RhIrPt", "space_group": "P4/nmm", "property": "plasma frequency and Fermi velocity", "method": {"name": "r²SCAN", "program": "The DFT code and BoltzTraP2 26.3.1", "known_error": "In our tests on 28 metals, its plasma frequencies missed the measured ones by 13% in the median and were mostly too high, most of all in the magnets Fe and FeSn, at 1.7 and 2.6 times the measured."}, "notes": ["BoltzTraP2 interpolated the bands from 1467 irreducible k-points. The sums over the Fermi surface are at 300 K, without spin–orbit coupling. The plasma frequency is Drude's, unscreened. All electrons are taken to have one mean free path λ, which isn't calculated. Correlations that make electrons heavier are left out."], "values": {"plasma_frequency_eV": 7.87, "rms_fermi_velocity_1e5_m_per_s": 5.42, "resistivity_times_mean_free_path_1e-16_ohm_m2": 4.64, "lowest_plasma_frequency_eV": 6.95, "highest_plasma_frequency_eV": 8.29, "resistivity_times_mean_free_path_along_best_axis_1e-16_ohm_m2": 4.16, "resistivity_times_mean_free_path_along_worst_axis_1e-16_ohm_m2": 6.02}, "structure": {"origin_choice": 2, "cell": {"a": 2.721, "c": 11.663}, "sites": [["Rh", "2c", 0.25, 0.25, 0.2423], ["Ir", "2c", 0.25, 0.25, 0.9184], ["Pt", "2c", 0.25, 0.25, 0.5887]], "relaxed_in": "r²SCAN", "starting_structure": "a calculated one from the Alexandria database"}, "ground_state": {"method": "r²SCAN", "program": "dft", "energy_above_hull_meV_per_atom": 3, "magnetic_order": "none"}, "notes_on_the_results": {"notes": ["The plasma frequency is 8.29 eV in the ab plane and 6.95 along c, with a root mean square of 7.87. On their own k-mesh, these sums have 1.16 states per eV and atom at the Fermi level.", "The resistivity times λ is 4.16 × 10⁻¹⁶ Ω m² in the ab plane and 6.02 along c, with a harmonic mean of 4.64."]}, "run_times": {"this_property": ["r²SCAN single point with band energies, 5 runs (6 atoms, 512 k-points): from 12 s (bands at 98 k-points) to 34 s (bands at 320 k-points) on 4 vCPUs (AMD EPYC), summing to 2.0 min.", "r²SCAN single point with band energies, 3 runs (6 atoms, 512 k-points): from 9 s (bands at 734 k-points) to 11 s (bands at 733 k-points) on 16 vCPUs (AMD EPYC), summing to 30 s.", "BoltzTraP2, band interpolation and Boltzmann transport, 4 runs (6 atoms, 15 bands): from 11 s (98 irreducible k-points) to 29 s (1,467 irreducible k-points) on 4 vCPUs (AMD EPYC), summing to 70 s.", "Together these used 21 vCPU-minutes."]}}